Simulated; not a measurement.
{"formula": "La2CdCl8", "space_group": "C2/m", "property": "effective masses", "method": {"name": "r²SCAN+rVV10 without spin–orbit coupling or phonons, as the bare bands' conductivity masses, averaged over each edge's carriers at 300 K", "program": "The DFT code and BoltzTraP2 26.3.1"}, "notes": ["A carrier's mass is the harmonic mean over directions.", "The distance to the next band is the least at one k-point, among the states within 0.1 eV of the edge.", "A density-of-states mass gives the effective density of states at 300 K, and can lie under the conductivity mass where a band isn't parabolic.", "Values are capped at 50 mₑ. A heavier mass is only rough, and the interpolation's noise can make it far too light.", "Coordinates of k are in the reciprocal axes of the conventional cell.", "The remaining notes are on the crystal's structure and ground state.", "The gap of a halide in r²SCAN+rVV10 is typically 25 to 35% too narrow, by our tests."], "caution": "Some of these results are doubtful; see the notes after them.", "structure": {"cell": {"a": 19.907, "b": 4.072, "c": 7.232, "beta": 92.22}, "sites": [["La", "4i", 0.3419, 0, 0.6782], ["Cd", "2a", 0, 0, 0], ["Cl", "4i", 0.1044, 0, 0.5297], ["Cl", "4i", 0.133, 0, 0.0296], ["Cl", "4i", 0.264, 0, 0.3118], ["Cl", "4i", 0.4889, 0, 0.766]], "relaxed_in": "r²SCAN+rVV10", "starting_structure": "a calculated one from the Alexandria database"}, "values": {"electron_mass_mₑ": 29, "electron_masses_by_direction_mₑ": {"at 6° from c": 15, "at 6° from the normal to the bc plane": 46, "along b": "over 50"}, "electron_mass_within_layers_mₑ": 43, "electron_density_of_states_mass_mₑ": 15, "effective_density_of_conduction_states_at_300_K_per_cm3": 1.5e+21, "conduction_bottom_at": "zone-boundary point k = (1, 0, 0)", "distance_to_the_next_conduction_band_eV": 0.0, "hole_mass_mₑ": 4.0, "hole_masses_by_direction_mₑ": {"along b": 2.5, "at 29° from [101]": 3.5, "at 21° from [10−1]": 17}, "hole_mass_within_layers_mₑ": 3.0, "hole_density_of_states_mass_mₑ": 9.9, "effective_density_of_valence_states_at_300_K_per_cm3": 7.8e+20, "valence_top_at": "near k = (0, 0.2, 0)", "distance_to_the_next_valence_band_eV": 0.15}, "ground_state": {"method": "r²SCAN+rVV10", "program": "dft", "energy_above_hull_meV_per_atom": 55, "magnetic_order": "none"}, "notes_on_the_results": {"notes": ["Electrons, whose edge lies at the zone-boundary point k = (1, 0, 0): 15.3 mₑ at 6° from c, 46.2 at 6° from the normal to the bc plane and 64 along b, with a harmonic mean of 29.3. Within the layers the mass runs from 31.8 mₑ at 17° from [101] to 64 along b, with a harmonic mean of 42.6, or 38.9 with the heavier counted as 50. Their density-of-states mass, with all bands and valleys, is 15.3 mₑ. At the edge's own wavevector, the next band lies 0.08 eV higher. Among the states within 0.1 eV of the edge, that vertical distance falls to zero.", "HSE06 puts the conduction bottom at zone-boundary point k = (0, 0, 0.5), so the electrons' masses may differ from these."], "on_the_method": {"known_error": "We have no test on bands as narrow as its electrons' and holes', whose masses depend strongly on the functional, and whose real carriers often hop as small polarons."}}, "run_times": {"this_property": ["r²SCAN+rVV10 single point with band energies, 5 runs (11 atoms, 36 k-points): from 8 s (bands at 58 k-points) to 24 s (bands at 320 k-points) on 16 vCPUs (Intel Xeon), summing to 85 s.", "BoltzTraP2, band interpolation and Boltzmann transport (11 atoms, 19 bands, 415 irreducible k-points): 8 s on 4 vCPUs (AMD EPYC).", "Together these used 23 vCPU-minutes."]}}